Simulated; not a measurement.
{"formula": "Ni6GeSi", "space_group": "P4/mmm", "property": "electric field gradients and quadrupole couplings", "method": {"name": "r²SCAN", "program": "our DFT code", "known_error": "In our tests on 74 crystals, 83 quadrupole couplings of various elements lay typically 10% from the measured ones, and within 25% four times in five, though small ones can be far off."}, "notes": ["The gradients are for atoms at rest. Vzz is the tensor's principal value of largest size. A coupling is the size of eQVzz/h, for the isotope's tabulated quadrupole moment Q (Stone, IAEA, INDC(NDS)-0833, 2021). A site's number counts its element's sites in the structure's order."], "caution": "Some of these results are doubtful; see the notes after them.", "structure": {"cell": {"a": 3.581, "c": 6.701}, "sites": [["Ni", "1a", 0, 0, 0], ["Ni", "1d", 0.5, 0.5, 0.5], ["Ni", "4i", 0, 0.5, 0.2428], ["Ge", "1b", 0, 0, 0.5], ["Si", "1c", 0.5, 0.5, 0]], "relaxed_in": "r²SCAN", "starting_structure": "a calculated one from the Open Quantum Materials Database"}, "values": {"sites": {"Ni1": {"Vzz_1e21_V_per_m2": -3.88, "asymmetry": 0.0, "isotope": "61Ni", "quadrupole_coupling_size_MHz": 15.2, "highest_NQR_line_MHz": 7.6}, "Ni2": {"Vzz_1e21_V_per_m2": -4.1, "asymmetry": 0.0, "isotope": "61Ni", "quadrupole_coupling_size_MHz": 16.1, "highest_NQR_line_MHz": 8.03}, "Ni3": {"Vzz_1e21_V_per_m2": 3.01, "asymmetry": 0.05, "isotope": "61Ni", "quadrupole_coupling_size_MHz": 11.8, "highest_NQR_line_MHz": 5.89}, "Ge": {"Vzz_1e21_V_per_m2": -0.3, "asymmetry": 0.0, "Vzz_axis": "along c", "isotope": "73Ge", "quadrupole_coupling_size_MHz": 1.43, "highest_NQR_line_MHz": 0.239}, "Si": {"Vzz_1e21_V_per_m2": -0.43, "asymmetry": 0.0}}}, "ground_state": {"method": "r²SCAN", "program": "our DFT code", "energy_above_hull_meV_per_atom": 45, "magnetic_order": "none"}, "notes_on_the_results": {"notes": ["At Ge, a coarser mesh of k-points changes the gradient by 6%.", "By Löwdin's projections, Ge's p orbital along the axis of Vzz holds 1.11 electrons, and the two across it 1.08 each on average. These counts move charge from anions to cations, so they compare only between sites with like neighbours, and to about 0.03 electron. In our tests an imbalance of under 0.2 electron followed the gradient poorly.", "The gradient at Ni1, Ni2 and Ni3 is less sure than the known error says. In our repeats of gradients over 0.3 × 10²¹ V/m² that passed our other checks, our DFT code's and VASP's sizes differed by over a quarter at 17 of 48 sites of Ni and 12 of 44 of Ir, against 4% of all others.", "At Ni1, Ni2, Ni3 and Si, a coarser mesh of k-points may change the gradient by up to a quarter, or by 0.04 × 10²¹ V/m² where it is small.", "The remaining notes are on the crystal's structure and ground state.", "The crystal's relaxation moved far from the starting structure.", "Another structure of this formula, one from the Materials Project in space group P4/mmm too but with its atoms arranged differently, lies 45 meV per atom below the crystal."]}, "run_times": {"this_property": ["Our DFT code, r²SCAN single point with electric field gradients (8 atoms, 4,608 k-points): 32 s on 16 vCPUs (Intel Xeon).", "Our DFT code, r²SCAN single point with electric field gradients (8 atoms, 2,250 k-points): 66 s on 4 vCPUs (Intel Xeon).", "Our DFT code, r²SCAN single point (8 atoms, 980 k-points): 45 s on 4 vCPUs (Intel Xeon).", "Together these used 16 vCPU-minutes."]}}